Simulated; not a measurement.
{"series": "Single H atoms in oxygen vacancies in amorphous In–Si oxide (In:Si = 14:1)", "what_changes": "the site, named by the metals about the O that was taken out", "about": "These values are gathered from the members' own records, and the series may have further members that aren't given here. A pair of members is compared in the methods that have both. The methods disagree on it if two put it in opposite orders, each by more than any stated margin, and it's otherwise too close to tell if one is within that margin. Signs are counted likewise. A percentage is null where the mean size is within the margin. Agreement between methods doesn't show that they're right.", "quantities": [{"quantity": "the level (+1/−1) from the conduction edge, in eV", "methods_and_checks": ["Plane-wave PAW DFT, in periodic amorphous cells of 52 to 72 metal atoms that a learned potential quenched and r²SCAN relaxed. r²SCAN found the structures, and the hybrids are single points there. DD-PBE0 has 1/ε∞ of exact exchange, and HISS is a double range-separated hybrid. \"HSE06, relaxed\" is no single point, but has each structure converged again in HSE06. At each charge DFT relaxed starting structures about the site, and for a full shell that stayed there a learned potential proposed more. The lowest form at the site was taken, which needn't be the lowest in the cell. Where hops were searched, it then settled, step by step, into any lower minimum that it reaches with its electrons kept, either over less than 0.2 eV or, if that minimum is no hop away, by a way no higher than its lowest hop. Values are for the settled form unless they say otherwise. Only forms with the H on metal were searched, and a hydroxyl beside trapped electrons may lie lower, as one did by 1.1 eV in r²SCAN in a cell of amorphous SnO₂. Further electrons count as the defect's if a metal within 4.2 Å of the H has a good share of them, so their trap may be a new bond beside it. Some starts at −1 moved metals, an O or the H by 1 to 3 Å to make room for one, and how fast such a form arises is unknown. The learned potential followed up only the first round of those starts, and only where that gave a new or lower form. A formation energy has the Fermi level at the conduction edge, counts O from ½O₂ and H from ½H₂ at rest, and has Kumagai and Oba's correction for a charge's images. A level (q/q′) is the Fermi level at which those charges tie. Levels are counted from the same method's conduction edge in the perfect cell, with its atoms at rest, so a negative one is in the gap and a positive one in the band. A site that has no such form, as one that traps nothing, has no value. A random sample of defects was repeated, across some tens of amorphous oxides of In or Sn with various other cations. From each method's conduction edge, 136 levels lay on average 0.53 eV higher in r²SCAN than in the RPA with G₀W₀'s edge, and 0.38 higher in HSE06 (20 and 14% of G₀W₀'s gap). DD-PBE0's and HISS's differed from the RPA's by 2 and 4% of it (root mean squares), though their gaps are 19 and 23% wider. None of those was a one-electron level, or that of a hydroxyl's own search. Shallow forms may ionise in a larger cell. Nothing that this method gives for defects in this film has been checked against measurements. Against six measured amorphous oxides with Sn or Mg, HSE06's gaps were on average 31% too narrow, and HISS's and DD-PBE0's 12 and 15% off (root mean squares). What follows is of the same method in oxides of In, Ga and Zn alone. We found no measured thermodynamic level or formation energy of this defect in an amorphous film, so those and their trends with composition are unchecked. In crystalline ZnO, r²SCAN makes H on an O site a shallow donor, as is observed. Five of hydrogen's harmonic wavenumbers in crystalline ZnO and In₂O₃ were 5.3% from measured ones in r²SCAN (root mean square, with the stretches' anharmonicity taken out), which just misses our bar of 5%. This defect's two were 8% low and 5% high. HSE06's gap of amorphous InGaZnO₄ is 21% under measured ones, and DD-PBE0's and HISS's are 8 to 9% over."], "members": [{"member": "cell 1, site 115 (In4)", "note": "Its trapped form is shallow in r²SCAN.", "r²SCAN": 2.25, "HSE06": 2.04, "DD-PBE0": 1.74, "HISS": 1.76, "HSE06, relaxed": 2.0}, {"member": "cell 1, site 74 (In4)", "note": "Its trapped form is shallow in r²SCAN.", "r²SCAN": 1.22, "HSE06": 1.05, "DD-PBE0": 0.75, "HISS": 0.75, "HSE06, relaxed": 1.07}, {"member": "cell 2, site 110 (In2Si)", "note": "Its trapped form is shallow in r²SCAN.", "r²SCAN": 1.07, "HSE06": 1.0, "DD-PBE0": 0.7, "HISS": 0.8, "HSE06, relaxed": 0.94}, {"member": "cell 2, site 125 (In4)", "note": "Its trapped form is shallow in r²SCAN.", "r²SCAN": 1.14, "HSE06": 1.03, "DD-PBE0": 0.72, "HISS": 0.77, "HSE06, relaxed": 1.0}, {"member": "cell 3, site 77 (In3)", "r²SCAN": 1.02, "HSE06": 0.92, "DD-PBE0": 0.61, "HISS": 0.65, "HSE06, relaxed": 0.88}, {"member": "cell 3, site 81 (In4)", "note": "Its trapped form is shallow in r²SCAN.", "r²SCAN": 0.82, "HSE06": 0.66, "DD-PBE0": 0.35, "HISS": 0.32, "HSE06, relaxed": 0.61}, {"member": "cell 4, site 142 (In4)", "note": "Its trapped form is shallow in r²SCAN.", "r²SCAN": 1.14, "HSE06": 1.03, "DD-PBE0": 0.72, "HISS": 0.76, "HSE06, relaxed": 0.97}, {"member": "cell 4, site 97 (In4)", "note": "Its trapped form is shallow in r²SCAN.", "r²SCAN": 1.89, "HSE06": 1.77, "DD-PBE0": 1.48, "HISS": 1.51, "HSE06, relaxed": 1.74}, {"member": "cell 5, site 80 (In4)", "note": "Its trapped form is shallow in r²SCAN.", "r²SCAN": 1.14, "HSE06": 0.91, "DD-PBE0": 0.6, "HISS": 0.55, "HSE06, relaxed": 0.87}, {"member": "cell 5, site 89 (In3)", "note": "Its trapped form is shallow in r²SCAN.", "r²SCAN": 1.0, "HSE06": 0.8, "DD-PBE0": 0.49, "HISS": 0.46, "HSE06, relaxed": 0.75}, {"member": "cell 6, site 100 (In3)", "note": "Its trapped form is shallow in r²SCAN.", "r²SCAN": 1.3, "HSE06": 1.08, "DD-PBE0": 0.78, "HISS": 0.71, "HSE06, relaxed": 1.04}, {"member": "cell 6, site 94 (In4)", "note": "Its trapped form is shallow in r²SCAN.", "r²SCAN": 1.3, "HSE06": 1.14, "DD-PBE0": 0.84, "HISS": 0.84, "HSE06, relaxed": 1.1}], "agreement": {"margin": 0.05, "all methods": {"on_each_member's_sign": {"agree": 12, "disagree": 0}, "on_each_pair's_order": {"agree": 47, "disagree": 4, "too_close_to_tell": 15}}, "HSE06 against r²SCAN": {"on_each_member's_sign": {"agree": 12, "disagree": 0}, "on_each_pair's_order": {"agree": 50, "disagree": 1, "too_close_to_tell": 15}, "mean_difference": -0.155, "mean_absolute_difference_as_percent_of_the_mean_size": 12.2, "mean_absolute_difference_in_changes_between_members_as_percent_of_their_mean_size": 15.3}, "DD-PBE0 against r²SCAN": {"on_each_member's_sign": {"agree": 12, "disagree": 0}, "on_each_pair's_order": {"agree": 52, "disagree": 1, "too_close_to_tell": 13}, "mean_difference": -0.459, "mean_absolute_difference_as_percent_of_the_mean_size": 36.0, "mean_absolute_difference_in_changes_between_members_as_percent_of_their_mean_size": 15.4}, "HISS against r²SCAN": {"on_each_member's_sign": {"agree": 12, "disagree": 0}, "on_each_pair's_order": {"agree": 48, "disagree": 4, "too_close_to_tell": 14}, "mean_difference": -0.451, "mean_absolute_difference_as_percent_of_the_mean_size": 35.4, "mean_absolute_difference_in_changes_between_members_as_percent_of_their_mean_size": 28.2}, "HSE06, relaxed against r²SCAN": {"on_each_member's_sign": {"agree": 12, "disagree": 0}, "on_each_pair's_order": {"agree": 54, "disagree": 1, "too_close_to_tell": 11}, "mean_difference": -0.193, "mean_absolute_difference_as_percent_of_the_mean_size": 15.2, "mean_absolute_difference_in_changes_between_members_as_percent_of_their_mean_size": 15.1}}}, {"quantity": "the level (+1/−1) from the conduction edge once each charge has made the most downhill of its lowest few hops, if any, in eV", "methods_and_checks": ["Plane-wave PAW DFT, in periodic amorphous cells of 52 to 72 metal atoms that a learned potential quenched and r²SCAN relaxed. r²SCAN found the structures, and the hybrids are single points there. DD-PBE0 has 1/ε∞ of exact exchange, and HISS is a double range-separated hybrid. \"HSE06, relaxed\" is no single point, but has each structure converged again in HSE06. At each charge DFT relaxed starting structures about the site, and for a full shell that stayed there a learned potential proposed more. The lowest form at the site was taken, which needn't be the lowest in the cell. Where hops were searched, it then settled, step by step, into any lower minimum that it reaches with its electrons kept, either over less than 0.2 eV or, if that minimum is no hop away, by a way no higher than its lowest hop. Values are for the settled form unless they say otherwise. Only forms with the H on metal were searched, and a hydroxyl beside trapped electrons may lie lower, as one did by 1.1 eV in r²SCAN in a cell of amorphous SnO₂. Further electrons count as the defect's if a metal within 4.2 Å of the H has a good share of them, so their trap may be a new bond beside it. Some starts at −1 moved metals, an O or the H by 1 to 3 Å to make room for one, and how fast such a form arises is unknown. The learned potential followed up only the first round of those starts, and only where that gave a new or lower form. A formation energy has the Fermi level at the conduction edge, counts O from ½O₂ and H from ½H₂ at rest, and has Kumagai and Oba's correction for a charge's images. A level (q/q′) is the Fermi level at which those charges tie. Levels are counted from the same method's conduction edge in the perfect cell, with its atoms at rest, so a negative one is in the gap and a positive one in the band. A site that has no such form, as one that traps nothing, has no value. A random sample of defects was repeated, across some tens of amorphous oxides of In or Sn with various other cations. From each method's conduction edge, 136 levels lay on average 0.53 eV higher in r²SCAN than in the RPA with G₀W₀'s edge, and 0.38 higher in HSE06 (20 and 14% of G₀W₀'s gap). DD-PBE0's and HISS's differed from the RPA's by 2 and 4% of it (root mean squares), though their gaps are 19 and 23% wider. None of those was a one-electron level, or that of a hydroxyl's own search. Shallow forms may ionise in a larger cell. Nothing that this method gives for defects in this film has been checked against measurements. Against six measured amorphous oxides with Sn or Mg, HSE06's gaps were on average 31% too narrow, and HISS's and DD-PBE0's 12 and 15% off (root mean squares). What follows is of the same method in oxides of In, Ga and Zn alone. We found no measured thermodynamic level or formation energy of this defect in an amorphous film, so those and their trends with composition are unchecked. In crystalline ZnO, r²SCAN makes H on an O site a shallow donor, as is observed. Five of hydrogen's harmonic wavenumbers in crystalline ZnO and In₂O₃ were 5.3% from measured ones in r²SCAN (root mean square, with the stretches' anharmonicity taken out), which just misses our bar of 5%. This defect's two were 8% low and 5% high. HSE06's gap of amorphous InGaZnO₄ is 21% under measured ones, and DD-PBE0's and HISS's are 8 to 9% over."], "members": [{"member": "cell 1, site 115 (In4)", "note": "Its trapped form is shallow in r²SCAN.", "r²SCAN": 2.48, "HSE06": 2.32, "DD-PBE0": 2.02, "HISS": 1.97, "HSE06, relaxed": 2.27}, {"member": "cell 1, site 74 (In4)", "note": "Its trapped form is shallow in r²SCAN.", "r²SCAN": 1.55, "HSE06": 1.39, "DD-PBE0": 1.06, "HISS": 0.9, "HSE06, relaxed": 1.39}, {"member": "cell 2, site 110 (In2Si)", "note": "Its trapped form is shallow in r²SCAN.", "r²SCAN": 1.23, "HSE06": 1.2, "DD-PBE0": 0.9, "HISS": 0.93, "HSE06, relaxed": 1.14}, {"member": "cell 2, site 125 (In4)", "note": "Its trapped form is shallow in r²SCAN.", "r²SCAN": 1.14, "HSE06": 1.03, "DD-PBE0": 0.72, "HISS": 0.77, "HSE06, relaxed": 1.0}, {"member": "cell 3, site 77 (In3)", "r²SCAN": 1.07, "HSE06": 1.02, "DD-PBE0": 0.7, "HISS": 0.65, "HSE06, relaxed": 0.97}, {"member": "cell 3, site 81 (In4)", "note": "Its trapped form is shallow in r²SCAN.", "r²SCAN": 1.03, "HSE06": 0.83, "DD-PBE0": 0.52, "HISS": 0.32}, {"member": "cell 4, site 142 (In4)", "note": "Its trapped form is shallow in r²SCAN.", "r²SCAN": 1.14, "HSE06": 1.03, "DD-PBE0": 0.72, "HISS": 0.76, "HSE06, relaxed": 0.97}, {"member": "cell 4, site 97 (In4)", "note": "Its trapped form is shallow in r²SCAN.", "r²SCAN": 1.89, "HSE06": 1.77, "DD-PBE0": 1.48, "HISS": 1.51, "HSE06, relaxed": 1.74}, {"member": "cell 5, site 80 (In4)", "note": "Its trapped form is shallow in r²SCAN.", "r²SCAN": 1.14, "HSE06": 0.91, "DD-PBE0": 0.6, "HISS": 0.55, "HSE06, relaxed": 0.87}, {"member": "cell 5, site 89 (In3)", "note": "Its trapped form is shallow in r²SCAN.", "r²SCAN": 1.13, "HSE06": 0.92, "DD-PBE0": 0.6, "HISS": 0.42, "HSE06, relaxed": 0.89}, {"member": "cell 6, site 100 (In3)", "note": "Its trapped form is shallow in r²SCAN.", "r²SCAN": 1.63, "HSE06": 1.48, "DD-PBE0": 1.17, "HISS": 1.05, "HSE06, relaxed": 1.43}, {"member": "cell 6, site 94 (In4)", "note": "Its trapped form is shallow in r²SCAN.", "r²SCAN": 1.33, "HSE06": 1.23, "DD-PBE0": 0.92, "HISS": 0.86, "HSE06, relaxed": 1.2}], "agreement": {"margin": 0.05, "all methods": {"on_each_member's_sign": {"agree": 12, "disagree": 0}, "on_each_pair's_order": {"agree": 51, "disagree": 3, "too_close_to_tell": 12}}, "HSE06 against r²SCAN": {"on_each_member's_sign": {"agree": 12, "disagree": 0}, "on_each_pair's_order": {"agree": 54, "disagree": 2, "too_close_to_tell": 10}, "mean_difference": -0.136, "mean_absolute_difference_as_percent_of_the_mean_size": 9.7, "mean_absolute_difference_in_changes_between_members_as_percent_of_their_mean_size": 16.1}, "DD-PBE0 against r²SCAN": {"on_each_member's_sign": {"agree": 12, "disagree": 0}, "on_each_pair's_order": {"agree": 54, "disagree": 2, "too_close_to_tell": 10}, "mean_difference": -0.446, "mean_absolute_difference_as_percent_of_the_mean_size": 31.9, "mean_absolute_difference_in_changes_between_members_as_percent_of_their_mean_size": 17.0}, "HISS against r²SCAN": {"on_each_member's_sign": {"agree": 12, "disagree": 0}, "on_each_pair's_order": {"agree": 54, "disagree": 3, "too_close_to_tell": 9}, "mean_difference": -0.506, "mean_absolute_difference_as_percent_of_the_mean_size": 36.2, "mean_absolute_difference_in_changes_between_members_as_percent_of_their_mean_size": 37.3}, "HSE06, relaxed against r²SCAN": {"on_each_member's_sign": {"agree": 11, "disagree": 0}, "on_each_pair's_order": {"agree": 44, "disagree": 2, "too_close_to_tell": 9}, "mean_difference": -0.169, "mean_absolute_difference_as_percent_of_the_mean_size": 11.8, "mean_absolute_difference_in_changes_between_members_as_percent_of_their_mean_size": 14.6}}}, {"quantity": "the formation energy at charge +1, in eV", "methods_and_checks": ["Plane-wave PAW DFT, in periodic amorphous cells of 52 to 72 metal atoms that a learned potential quenched and r²SCAN relaxed. r²SCAN found the structures, and the hybrids are single points there. DD-PBE0 has 1/ε∞ of exact exchange, and HISS is a double range-separated hybrid. \"HSE06, relaxed\" is no single point, but has each structure converged again in HSE06. At each charge DFT relaxed starting structures about the site, and for a full shell that stayed there a learned potential proposed more. The lowest form at the site was taken, which needn't be the lowest in the cell. Where hops were searched, it then settled, step by step, into any lower minimum that it reaches with its electrons kept, either over less than 0.2 eV or, if that minimum is no hop away, by a way no higher than its lowest hop. Values are for the settled form unless they say otherwise. Only forms with the H on metal were searched, and a hydroxyl beside trapped electrons may lie lower, as one did by 1.1 eV in r²SCAN in a cell of amorphous SnO₂. Further electrons count as the defect's if a metal within 4.2 Å of the H has a good share of them, so their trap may be a new bond beside it. Some starts at −1 moved metals, an O or the H by 1 to 3 Å to make room for one, and how fast such a form arises is unknown. The learned potential followed up only the first round of those starts, and only where that gave a new or lower form. A formation energy has the Fermi level at the conduction edge, counts O from ½O₂ and H from ½H₂ at rest, and has Kumagai and Oba's correction for a charge's images. A level (q/q′) is the Fermi level at which those charges tie. Levels are counted from the same method's conduction edge in the perfect cell, with its atoms at rest, so a negative one is in the gap and a positive one in the band. A site that has no such form, as one that traps nothing, has no value. A random sample of defects was repeated, across some tens of amorphous oxides of In or Sn with various other cations. From each method's conduction edge, 136 levels lay on average 0.53 eV higher in r²SCAN than in the RPA with G₀W₀'s edge, and 0.38 higher in HSE06 (20 and 14% of G₀W₀'s gap). DD-PBE0's and HISS's differed from the RPA's by 2 and 4% of it (root mean squares), though their gaps are 19 and 23% wider. None of those was a one-electron level, or that of a hydroxyl's own search. Shallow forms may ionise in a larger cell. Nothing that this method gives for defects in this film has been checked against measurements. Against six measured amorphous oxides with Sn or Mg, HSE06's gaps were on average 31% too narrow, and HISS's and DD-PBE0's 12 and 15% off (root mean squares). What follows is of the same method in oxides of In, Ga and Zn alone. We found no measured thermodynamic level or formation energy of this defect in an amorphous film, so those and their trends with composition are unchecked. In crystalline ZnO, r²SCAN makes H on an O site a shallow donor, as is observed. Five of hydrogen's harmonic wavenumbers in crystalline ZnO and In₂O₃ were 5.3% from measured ones in r²SCAN (root mean square, with the stretches' anharmonicity taken out), which just misses our bar of 5%. This defect's two were 8% low and 5% high. HSE06's gap of amorphous InGaZnO₄ is 21% under measured ones, and DD-PBE0's and HISS's are 8 to 9% over."], "members": [{"member": "cell 1, site 115 (In4)", "r²SCAN": 3.08, "HSE06": 2.99, "DD-PBE0": 3.31, "HISS": 3.61, "HSE06, relaxed": 3.02}, {"member": "cell 1, site 74 (In4)", "r²SCAN": 2.53, "HSE06": 2.49, "DD-PBE0": 2.81, "HISS": 3.2, "HSE06, relaxed": 2.43}, {"member": "cell 2, site 110 (In2Si)", "r²SCAN": 3.75, "HSE06": 3.75, "DD-PBE0": 4.07, "HISS": 4.42, "HSE06, relaxed": 3.79}, {"member": "cell 2, site 125 (In4)", "r²SCAN": 2.15, "HSE06": 2.03, "DD-PBE0": 2.34, "HISS": 2.59, "HSE06, relaxed": 2.05}, {"member": "cell 3, site 77 (In3)", "r²SCAN": 2.25, "HSE06": 2.18, "DD-PBE0": 2.5, "HISS": 2.77, "HSE06, relaxed": 2.21}, {"member": "cell 3, site 81 (In4)", "r²SCAN": 2.95, "HSE06": 2.93, "DD-PBE0": 3.25, "HISS": 3.65, "HSE06, relaxed": 2.96}, {"member": "cell 4, site 142 (In4)", "r²SCAN": 2.71, "HSE06": 2.61, "DD-PBE0": 2.93, "HISS": 3.23, "HSE06, relaxed": 2.64}, {"member": "cell 4, site 97 (In4)", "r²SCAN": 1.98, "HSE06": 1.95, "DD-PBE0": 2.27, "HISS": 2.62, "HSE06, relaxed": 1.97}, {"member": "cell 5, site 80 (In4)", "r²SCAN": 2.9, "HSE06": 2.84, "DD-PBE0": 3.16, "HISS": 3.43, "HSE06, relaxed": 2.86}, {"member": "cell 5, site 89 (In3)", "r²SCAN": 2.6, "HSE06": 2.59, "DD-PBE0": 2.91, "HISS": 3.2, "HSE06, relaxed": 2.64}, {"member": "cell 6, site 100 (In3)", "r²SCAN": 2.46, "HSE06": 2.35, "DD-PBE0": 2.67, "HISS": 2.89, "HSE06, relaxed": 2.38}, {"member": "cell 6, site 94 (In4)", "r²SCAN": 2.61, "HSE06": 2.68, "DD-PBE0": 3.0, "HISS": 3.46, "HSE06, relaxed": 2.74}], "agreement": {"margin": 0.05, "all methods": {"on_each_member's_sign": {"agree": 12, "disagree": 0}, "on_each_pair's_order": {"agree": 56, "disagree": 1, "too_close_to_tell": 9}}, "HSE06 against r²SCAN": {"on_each_member's_sign": {"agree": 12, "disagree": 0}, "on_each_pair's_order": {"agree": 62, "disagree": 1, "too_close_to_tell": 3}, "mean_difference": -0.0483, "mean_absolute_difference_as_percent_of_the_mean_size": 2.3, "mean_absolute_difference_in_changes_between_members_as_percent_of_their_mean_size": 11.8}, "DD-PBE0 against r²SCAN": {"on_each_member's_sign": {"agree": 12, "disagree": 0}, "on_each_pair's_order": {"agree": 62, "disagree": 1, "too_close_to_tell": 3}, "mean_difference": 0.271, "mean_absolute_difference_as_percent_of_the_mean_size": 10.2, "mean_absolute_difference_in_changes_between_members_as_percent_of_their_mean_size": 12.1}, "HISS against r²SCAN": {"on_each_member's_sign": {"agree": 12, "disagree": 0}, "on_each_pair's_order": {"agree": 57, "disagree": 1, "too_close_to_tell": 8}, "mean_difference": 0.592, "mean_absolute_difference_as_percent_of_the_mean_size": 22.2, "mean_absolute_difference_in_changes_between_members_as_percent_of_their_mean_size": 25.8}, "HSE06, relaxed against r²SCAN": {"on_each_member's_sign": {"agree": 12, "disagree": 0}, "on_each_pair's_order": {"agree": 61, "disagree": 1, "too_close_to_tell": 4}, "mean_difference": -0.0233, "mean_absolute_difference_as_percent_of_the_mean_size": 2.3, "mean_absolute_difference_in_changes_between_members_as_percent_of_their_mean_size": 14.6}}}, {"quantity": "the formation energy at charge −1, in eV", "methods_and_checks": ["Plane-wave PAW DFT, in periodic amorphous cells of 52 to 72 metal atoms that a learned potential quenched and r²SCAN relaxed. r²SCAN found the structures, and the hybrids are single points there. DD-PBE0 has 1/ε∞ of exact exchange, and HISS is a double range-separated hybrid. \"HSE06, relaxed\" is no single point, but has each structure converged again in HSE06. At each charge DFT relaxed starting structures about the site, and for a full shell that stayed there a learned potential proposed more. The lowest form at the site was taken, which needn't be the lowest in the cell. Where hops were searched, it then settled, step by step, into any lower minimum that it reaches with its electrons kept, either over less than 0.2 eV or, if that minimum is no hop away, by a way no higher than its lowest hop. Values are for the settled form unless they say otherwise. Only forms with the H on metal were searched, and a hydroxyl beside trapped electrons may lie lower, as one did by 1.1 eV in r²SCAN in a cell of amorphous SnO₂. Further electrons count as the defect's if a metal within 4.2 Å of the H has a good share of them, so their trap may be a new bond beside it. Some starts at −1 moved metals, an O or the H by 1 to 3 Å to make room for one, and how fast such a form arises is unknown. The learned potential followed up only the first round of those starts, and only where that gave a new or lower form. A formation energy has the Fermi level at the conduction edge, counts O from ½O₂ and H from ½H₂ at rest, and has Kumagai and Oba's correction for a charge's images. A level (q/q′) is the Fermi level at which those charges tie. Levels are counted from the same method's conduction edge in the perfect cell, with its atoms at rest, so a negative one is in the gap and a positive one in the band. A site that has no such form, as one that traps nothing, has no value. A random sample of defects was repeated, across some tens of amorphous oxides of In or Sn with various other cations. From each method's conduction edge, 136 levels lay on average 0.53 eV higher in r²SCAN than in the RPA with G₀W₀'s edge, and 0.38 higher in HSE06 (20 and 14% of G₀W₀'s gap). DD-PBE0's and HISS's differed from the RPA's by 2 and 4% of it (root mean squares), though their gaps are 19 and 23% wider. None of those was a one-electron level, or that of a hydroxyl's own search. Shallow forms may ionise in a larger cell. Nothing that this method gives for defects in this film has been checked against measurements. Against six measured amorphous oxides with Sn or Mg, HSE06's gaps were on average 31% too narrow, and HISS's and DD-PBE0's 12 and 15% off (root mean squares). What follows is of the same method in oxides of In, Ga and Zn alone. We found no measured thermodynamic level or formation energy of this defect in an amorphous film, so those and their trends with composition are unchecked. In crystalline ZnO, r²SCAN makes H on an O site a shallow donor, as is observed. Five of hydrogen's harmonic wavenumbers in crystalline ZnO and In₂O₃ were 5.3% from measured ones in r²SCAN (root mean square, with the stretches' anharmonicity taken out), which just misses our bar of 5%. This defect's two were 8% low and 5% high. HSE06's gap of amorphous InGaZnO₄ is 21% under measured ones, and DD-PBE0's and HISS's are 8 to 9% over."], "members": [{"member": "cell 1, site 115 (In4)", "note": "Its trapped form is shallow in r²SCAN.", "r²SCAN": 7.59, "HSE06": 7.07, "DD-PBE0": 6.8, "HISS": 7.13, "HSE06, relaxed": 7.01}, {"member": "cell 1, site 74 (In4)", "note": "Its trapped form is shallow in r²SCAN.", "r²SCAN": 4.96, "HSE06": 4.6, "DD-PBE0": 4.31, "HISS": 4.69, "HSE06, relaxed": 4.57}, {"member": "cell 2, site 110 (In2Si)", "note": "Its trapped form is shallow in r²SCAN.", "r²SCAN": 5.89, "HSE06": 5.75, "DD-PBE0": 5.47, "HISS": 6.03, "HSE06, relaxed": 5.67}, {"member": "cell 2, site 125 (In4)", "note": "Its trapped form is shallow in r²SCAN.", "r²SCAN": 4.43, "HSE06": 4.09, "DD-PBE0": 3.79, "HISS": 4.13, "HSE06, relaxed": 4.04}, {"member": "cell 3, site 77 (In3)", "r²SCAN": 4.29, "HSE06": 4.01, "DD-PBE0": 3.71, "HISS": 4.08, "HSE06, relaxed": 3.96}, {"member": "cell 3, site 81 (In4)", "note": "Its trapped form is shallow in r²SCAN.", "r²SCAN": 4.59, "HSE06": 4.24, "DD-PBE0": 3.96, "HISS": 4.29, "HSE06, relaxed": 4.19}, {"member": "cell 4, site 142 (In4)", "note": "Its trapped form is shallow in r²SCAN.", "r²SCAN": 5.0, "HSE06": 4.67, "DD-PBE0": 4.38, "HISS": 4.76, "HSE06, relaxed": 4.59}, {"member": "cell 4, site 97 (In4)", "note": "Its trapped form is shallow in r²SCAN.", "r²SCAN": 5.76, "HSE06": 5.5, "DD-PBE0": 5.23, "HISS": 5.64, "HSE06, relaxed": 5.44}, {"member": "cell 5, site 80 (In4)", "note": "Its trapped form is shallow in r²SCAN.", "r²SCAN": 5.18, "HSE06": 4.67, "DD-PBE0": 4.37, "HISS": 4.53, "HSE06, relaxed": 4.61}, {"member": "cell 5, site 89 (In3)", "note": "Its trapped form is shallow in r²SCAN.", "r²SCAN": 4.61, "HSE06": 4.19, "DD-PBE0": 3.89, "HISS": 4.13, "HSE06, relaxed": 4.15}, {"member": "cell 6, site 100 (In3)", "note": "Its trapped form is shallow in r²SCAN.", "r²SCAN": 5.05, "HSE06": 4.51, "DD-PBE0": 4.22, "HISS": 4.31, "HSE06, relaxed": 4.46}, {"member": "cell 6, site 94 (In4)", "note": "Its trapped form is shallow in r²SCAN.", "r²SCAN": 5.21, "HSE06": 4.96, "DD-PBE0": 4.67, "HISS": 5.14, "HSE06, relaxed": 4.94}], "agreement": {"margin": 0.05, "all methods": {"on_each_member's_sign": {"agree": 12, "disagree": 0}, "on_each_pair's_order": {"agree": 55, "disagree": 3, "too_close_to_tell": 8}}, "HSE06 against r²SCAN": {"on_each_member's_sign": {"agree": 12, "disagree": 0}, "on_each_pair's_order": {"agree": 60, "disagree": 1, "too_close_to_tell": 5}, "mean_difference": -0.358, "mean_absolute_difference_as_percent_of_the_mean_size": 6.9, "mean_absolute_difference_in_changes_between_members_as_percent_of_their_mean_size": 15.3}, "DD-PBE0 against r²SCAN": {"on_each_member's_sign": {"agree": 12, "disagree": 0}, "on_each_pair's_order": {"agree": 60, "disagree": 1, "too_close_to_tell": 5}, "mean_difference": -0.647, "mean_absolute_difference_as_percent_of_the_mean_size": 12.4, "mean_absolute_difference_in_changes_between_members_as_percent_of_their_mean_size": 15.6}, "HISS against r²SCAN": {"on_each_member's_sign": {"agree": 12, "disagree": 0}, "on_each_pair's_order": {"agree": 55, "disagree": 3, "too_close_to_tell": 8}, "mean_difference": -0.308, "mean_absolute_difference_as_percent_of_the_mean_size": 6.4, "mean_absolute_difference_in_changes_between_members_as_percent_of_their_mean_size": 30.8}, "HSE06, relaxed against r²SCAN": {"on_each_member's_sign": {"agree": 12, "disagree": 0}, "on_each_pair's_order": {"agree": 59, "disagree": 1, "too_close_to_tell": 6}, "mean_difference": -0.411, "mean_absolute_difference_as_percent_of_the_mean_size": 7.9, "mean_absolute_difference_in_changes_between_members_as_percent_of_their_mean_size": 15.2}}}, {"quantity": "the barrier of the lowest hop found at charge +1 (from H on metal to a hydroxyl), in eV", "methods_and_checks": ["Plane-wave PAW DFT, in periodic amorphous cells of 52 to 72 metal atoms that a learned potential quenched and r²SCAN relaxed. r²SCAN found the structures, and the hybrids are single points there. DD-PBE0 has 1/ε∞ of exact exchange, and HISS is a double range-separated hybrid. \"HSE06, relaxed\" is no single point, but has each structure converged again in HSE06. At each charge DFT relaxed starting structures about the site, and for a full shell that stayed there a learned potential proposed more. The lowest form at the site was taken, which needn't be the lowest in the cell. Where hops were searched, it then settled, step by step, into any lower minimum that it reaches with its electrons kept, either over less than 0.2 eV or, if that minimum is no hop away, by a way no higher than its lowest hop. Values are for the settled form unless they say otherwise. Only forms with the H on metal were searched, and a hydroxyl beside trapped electrons may lie lower, as one did by 1.1 eV in r²SCAN in a cell of amorphous SnO₂. Further electrons count as the defect's if a metal within 4.2 Å of the H has a good share of them, so their trap may be a new bond beside it. Some starts at −1 moved metals, an O or the H by 1 to 3 Å to make room for one, and how fast such a form arises is unknown. The learned potential followed up only the first round of those starts, and only where that gave a new or lower form. A hop moves an O or H by over 1.5 Å to another site, or changes what an H is bonded to. It keeps any trapped electrons at every minimum and saddle on its way, and in r²SCAN has a barrier back of at least 0.15 eV. Its barrier is r²SCAN's highest saddle over the start, with no zero-point energy or correction for images. Where it has several, those within 0.1 eV of that one were tested too, and some lower ones, as where its prefactor is large. Its rate adds the waiting time over any of them that lengthens the wait by a quarter or more in some method. An untested one may still be the slowest. A rate is along that one way, and counts no time in any minimum but the start. A hop's end may fall further. A single hop may be undone, so these aren't the activation energies of diffusion. A hop is a site's lowest of its sort in r²SCAN, even where the defect would sooner ionise. A site has no value where none of that sort was converged, and may have none where its search suggests a lower one, so those that have one needn't be typical. Nor has it one in a method in which the hop is shallow, with a filled level at its start or a counted saddle over the conduction edge or within 0.3 eV of it. A random sample of defects was repeated, across some tens of amorphous oxides of In or Sn with various other cations. Against the RPA at the same structures, 227 barriers differed by 14% of their mean in r²SCAN, 8% in HSE06, 7% in DD-PBE0 and 18% in HISS (root mean squares). On average r²SCAN's were 7% lower, and HISS's 7% higher. The following tests are of the same methods in amorphous In–Ga–Zn oxides, and not in this film. Converged again in cells eight times as large, in r²SCAN at the lower cutoff, 61 barriers moved by 0.10 eV (root mean square; 12% of their mean), and most where the defect rearranges the film widely. Nine more had saddles whose filled level lay over r²SCAN's conduction edge or within 0.3 eV of it, and at least four of those ionised. Even with their electrons kept at the defect, the nine fell by 25% on average (17% in HSE06 at those structures), and two by over 75%. Nothing that this method gives for defects in this film has been checked against measurements. Against six measured amorphous oxides with Sn or Mg, HSE06's gaps were on average 31% too narrow, and HISS's and DD-PBE0's 12 and 15% off (root mean squares). What follows is of the same method in oxides of In, Ga and Zn alone. We found no measured barrier or rate that is known to be this defect's, so these values are unchecked. Models of films' anneals and transistors' drift that were built on like calculations have missed their tests against measurements."], "members": [{"member": "cell 1, site 115 (In4)", "r²SCAN": 1.13, "HSE06": 1.15, "DD-PBE0": 1.17, "HISS": 1.36, "HSE06, relaxed": 1.15}, {"member": "cell 1, site 74 (In4)", "note": "In r²SCAN it would probably ionise first.", "r²SCAN": 0.75, "HSE06": 0.73, "DD-PBE0": 0.74, "HISS": 0.87, "HSE06, relaxed": 0.8}, {"member": "cell 2, site 110 (In2Si)", "r²SCAN": 1.37, "HSE06": 1.42, "DD-PBE0": 1.43, "HISS": 1.66, "HSE06, relaxed": 1.42}, {"member": "cell 3, site 77 (In3)", "r²SCAN": 1.13, "HSE06": 1.15, "DD-PBE0": 1.16, "HISS": 1.38, "HSE06, relaxed": 1.14}, {"member": "cell 3, site 81 (In4)", "note": "In r²SCAN it would probably ionise first.", "r²SCAN": 1.43, "HSE06": 1.36, "DD-PBE0": 1.38, "HISS": 1.48, "HSE06, relaxed": 1.36}, {"member": "cell 5, site 80 (In4)", "r²SCAN": 0.97, "HSE06": 0.93, "DD-PBE0": 0.95, "HISS": 1.09, "HSE06, relaxed": 0.96}, {"member": "cell 5, site 89 (In3)", "r²SCAN": 0.75, "HSE06": 0.89, "DD-PBE0": 0.91, "HISS": 1.24, "HSE06, relaxed": 0.85}, {"member": "cell 6, site 100 (In3)", "r²SCAN": 0.96, "HSE06": 1.02, "DD-PBE0": 1.03, "HISS": 1.22, "HSE06, relaxed": 1.02}, {"member": "cell 6, site 94 (In4)", "r²SCAN": 0.95, "HSE06": 0.9, "DD-PBE0": 0.91, "HISS": 1.01, "HSE06, relaxed": 0.91}], "agreement": {"margin": 0.05, "all methods": {"on_each_member's_sign": {"agree": 9, "disagree": 0}, "on_each_pair's_order": {"agree": 27, "disagree": 3, "too_close_to_tell": 6}}, "HSE06 against r²SCAN": {"on_each_member's_sign": {"agree": 9, "disagree": 0}, "on_each_pair's_order": {"agree": 28, "disagree": 1, "too_close_to_tell": 7}, "mean_difference": 0.0122, "mean_absolute_difference_as_percent_of_the_mean_size": 5.0, "mean_absolute_difference_in_changes_between_members_as_percent_of_their_mean_size": 27.2}, "DD-PBE0 against r²SCAN": {"on_each_member's_sign": {"agree": 9, "disagree": 0}, "on_each_pair's_order": {"agree": 28, "disagree": 0, "too_close_to_tell": 8}, "mean_difference": 0.0267, "mean_absolute_difference_as_percent_of_the_mean_size": 5.1, "mean_absolute_difference_in_changes_between_members_as_percent_of_their_mean_size": 27.0}, "HISS against r²SCAN": {"on_each_member's_sign": {"agree": 9, "disagree": 0}, "on_each_pair's_order": {"agree": 27, "disagree": 3, "too_close_to_tell": 6}, "mean_difference": 0.208, "mean_absolute_difference_as_percent_of_the_mean_size": 19.8, "mean_absolute_difference_in_changes_between_members_as_percent_of_their_mean_size": 56.0}, "HSE06, relaxed against r²SCAN": {"on_each_member's_sign": {"agree": 9, "disagree": 0}, "on_each_pair's_order": {"agree": 30, "disagree": 1, "too_close_to_tell": 5}, "mean_difference": 0.0189, "mean_absolute_difference_as_percent_of_the_mean_size": 4.3, "mean_absolute_difference_in_changes_between_members_as_percent_of_their_mean_size": 22.3}}}, {"quantity": "the barrier of the lowest hop found at charge +1 (H moves among the metals), in eV", "methods_and_checks": ["Plane-wave PAW DFT, in periodic amorphous cells of 52 to 72 metal atoms that a learned potential quenched and r²SCAN relaxed. r²SCAN found the structures, and the hybrids are single points there. DD-PBE0 has 1/ε∞ of exact exchange, and HISS is a double range-separated hybrid. \"HSE06, relaxed\" is no single point, but has each structure converged again in HSE06. At each charge DFT relaxed starting structures about the site, and for a full shell that stayed there a learned potential proposed more. The lowest form at the site was taken, which needn't be the lowest in the cell. Where hops were searched, it then settled, step by step, into any lower minimum that it reaches with its electrons kept, either over less than 0.2 eV or, if that minimum is no hop away, by a way no higher than its lowest hop. Values are for the settled form unless they say otherwise. Only forms with the H on metal were searched, and a hydroxyl beside trapped electrons may lie lower, as one did by 1.1 eV in r²SCAN in a cell of amorphous SnO₂. Further electrons count as the defect's if a metal within 4.2 Å of the H has a good share of them, so their trap may be a new bond beside it. Some starts at −1 moved metals, an O or the H by 1 to 3 Å to make room for one, and how fast such a form arises is unknown. The learned potential followed up only the first round of those starts, and only where that gave a new or lower form. A hop moves an O or H by over 1.5 Å to another site, or changes what an H is bonded to. It keeps any trapped electrons at every minimum and saddle on its way, and in r²SCAN has a barrier back of at least 0.15 eV. Its barrier is r²SCAN's highest saddle over the start, with no zero-point energy or correction for images. Where it has several, those within 0.1 eV of that one were tested too, and some lower ones, as where its prefactor is large. Its rate adds the waiting time over any of them that lengthens the wait by a quarter or more in some method. An untested one may still be the slowest. A rate is along that one way, and counts no time in any minimum but the start. A hop's end may fall further. A single hop may be undone, so these aren't the activation energies of diffusion. A hop is a site's lowest of its sort in r²SCAN, even where the defect would sooner ionise. A site has no value where none of that sort was converged, and may have none where its search suggests a lower one, so those that have one needn't be typical. Nor has it one in a method in which the hop is shallow, with a filled level at its start or a counted saddle over the conduction edge or within 0.3 eV of it. A random sample of defects was repeated, across some tens of amorphous oxides of In or Sn with various other cations. Against the RPA at the same structures, 227 barriers differed by 14% of their mean in r²SCAN, 8% in HSE06, 7% in DD-PBE0 and 18% in HISS (root mean squares). On average r²SCAN's were 7% lower, and HISS's 7% higher. The following tests are of the same methods in amorphous In–Ga–Zn oxides, and not in this film. Converged again in cells eight times as large, in r²SCAN at the lower cutoff, 61 barriers moved by 0.10 eV (root mean square; 12% of their mean), and most where the defect rearranges the film widely. Nine more had saddles whose filled level lay over r²SCAN's conduction edge or within 0.3 eV of it, and at least four of those ionised. Even with their electrons kept at the defect, the nine fell by 25% on average (17% in HSE06 at those structures), and two by over 75%. Nothing that this method gives for defects in this film has been checked against measurements. Against six measured amorphous oxides with Sn or Mg, HSE06's gaps were on average 31% too narrow, and HISS's and DD-PBE0's 12 and 15% off (root mean squares). What follows is of the same method in oxides of In, Ga and Zn alone. We found no measured barrier or rate that is known to be this defect's, so these values are unchecked. Models of films' anneals and transistors' drift that were built on like calculations have missed their tests against measurements."], "members": [{"member": "cell 1, site 115 (In4)", "r²SCAN": 1.75, "HSE06": 1.75, "DD-PBE0": 1.76, "HISS": 1.87, "HSE06, relaxed": 1.72}, {"member": "cell 1, site 74 (In4)", "note": "In r²SCAN it would probably ionise first.", "r²SCAN": 1.72, "HSE06": 1.69, "DD-PBE0": 1.69, "HISS": 1.75, "HSE06, relaxed": 1.75}, {"member": "cell 2, site 125 (In4)", "note": "In r²SCAN it would probably ionise first.", "r²SCAN": 1.92, "HSE06": 1.82, "DD-PBE0": 1.82, "HISS": 1.86}, {"member": "cell 3, site 77 (In3)", "r²SCAN": 1.48, "HSE06": 1.49, "DD-PBE0": 1.5, "HISS": 1.59, "HSE06, relaxed": 1.51}, {"member": "cell 3, site 81 (In4)", "note": "In r²SCAN it would probably ionise first.", "r²SCAN": 1.14, "HSE06": 1.0, "DD-PBE0": 1.0, "HISS": 0.91, "HSE06, relaxed": 0.98}, {"member": "cell 4, site 97 (In4)", "note": "In r²SCAN it would probably ionise first.", "r²SCAN": 1.71, "HSE06": 1.64, "DD-PBE0": 1.64, "HISS": 1.72, "HSE06, relaxed": 1.55}, {"member": "cell 5, site 89 (In3)", "r²SCAN": 1.33, "HSE06": 1.31, "DD-PBE0": 1.31, "HISS": 1.4, "HSE06, relaxed": 1.3}, {"member": "cell 6, site 100 (In3)", "r²SCAN": 1.89, "HSE06": 1.74, "DD-PBE0": 1.74, "HISS": 1.69, "HSE06, relaxed": 1.74}, {"member": "cell 6, site 94 (In4)", "r²SCAN": 1.46, "HSE06": 1.24, "DD-PBE0": 1.24, "HISS": 1.08, "HSE06, relaxed": 1.24}], "agreement": {"margin": 0.05, "all methods": {"on_each_member's_sign": {"agree": 9, "disagree": 0}, "on_each_pair's_order": {"agree": 25, "disagree": 3, "too_close_to_tell": 8}}, "HSE06 against r²SCAN": {"on_each_member's_sign": {"agree": 9, "disagree": 0}, "on_each_pair's_order": {"agree": 28, "disagree": 1, "too_close_to_tell": 7}, "mean_difference": -0.08, "mean_absolute_difference_as_percent_of_the_mean_size": 5.1, "mean_absolute_difference_in_changes_between_members_as_percent_of_their_mean_size": 29.9}, "DD-PBE0 against r²SCAN": {"on_each_member's_sign": {"agree": 9, "disagree": 0}, "on_each_pair's_order": {"agree": 28, "disagree": 1, "too_close_to_tell": 7}, "mean_difference": -0.0778, "mean_absolute_difference_as_percent_of_the_mean_size": 5.3, "mean_absolute_difference_in_changes_between_members_as_percent_of_their_mean_size": 31.1}, "HISS against r²SCAN": {"on_each_member's_sign": {"agree": 9, "disagree": 0}, "on_each_pair's_order": {"agree": 26, "disagree": 3, "too_close_to_tell": 7}, "mean_difference": -0.0589, "mean_absolute_difference_as_percent_of_the_mean_size": 8.4, "mean_absolute_difference_in_changes_between_members_as_percent_of_their_mean_size": 64.9}, "HSE06, relaxed against r²SCAN": {"on_each_member's_sign": {"agree": 8, "disagree": 0}, "on_each_pair's_order": {"agree": 20, "disagree": 1, "too_close_to_tell": 7}, "mean_difference": -0.0862, "mean_absolute_difference_as_percent_of_the_mean_size": 6.5, "mean_absolute_difference_in_changes_between_members_as_percent_of_their_mean_size": 38.4}}}, {"quantity": "the energy of filling the same site's vacancy from H₂, from charge 0 to +1, for each H and with electrons at the conduction edge, in eV", "methods_and_checks": ["Plane-wave PAW DFT, in periodic amorphous cells of 52 to 72 metal atoms that a learned potential quenched and r²SCAN relaxed. r²SCAN found the structures, and the hybrids are single points there. DD-PBE0 has 1/ε∞ of exact exchange, and HISS is a double range-separated hybrid. \"HSE06, relaxed\" is no single point, but has each structure converged again in HSE06. At each charge DFT relaxed starting structures about the site, and for a full shell that stayed there a learned potential proposed more. The lowest form at the site was taken, which needn't be the lowest in the cell. Where hops were searched, it then settled, step by step, into any lower minimum that it reaches with its electrons kept, either over less than 0.2 eV or, if that minimum is no hop away, by a way no higher than its lowest hop. Values are for the settled form unless they say otherwise. Only forms with the H on metal were searched, and a hydroxyl beside trapped electrons may lie lower, as one did by 1.1 eV in r²SCAN in a cell of amorphous SnO₂. Further electrons count as the defect's if a metal within 4.2 Å of the H has a good share of them, so their trap may be a new bond beside it. Some starts at −1 moved metals, an O or the H by 1 to 3 Å to make room for one, and how fast such a form arises is unknown. The learned potential followed up only the first round of those starts, and only where that gave a new or lower form. A formation energy has the Fermi level at the conduction edge, counts O from ½O₂ and H from ½H₂ at rest, and has Kumagai and Oba's correction for a charge's images. A level (q/q′) is the Fermi level at which those charges tie. Levels are counted from the same method's conduction edge in the perfect cell, with its atoms at rest, so a negative one is in the gap and a positive one in the band. A site that has no such form, as one that traps nothing, has no value. A random sample of defects was repeated, across some tens of amorphous oxides of In or Sn with various other cations. From each method's conduction edge, 136 levels lay on average 0.53 eV higher in r²SCAN than in the RPA with G₀W₀'s edge, and 0.38 higher in HSE06 (20 and 14% of G₀W₀'s gap). DD-PBE0's and HISS's differed from the RPA's by 2 and 4% of it (root mean squares), though their gaps are 19 and 23% wider. None of those was a one-electron level, or that of a hydroxyl's own search. Shallow forms may ionise in a larger cell. Nothing that this method gives for defects in this film has been checked against measurements. Against six measured amorphous oxides with Sn or Mg, HSE06's gaps were on average 31% too narrow, and HISS's and DD-PBE0's 12 and 15% off (root mean squares). What follows is of the same method in oxides of In, Ga and Zn alone. We found no measured thermodynamic level or formation energy of this defect in an amorphous film, so those and their trends with composition are unchecked. In crystalline ZnO, r²SCAN makes H on an O site a shallow donor, as is observed. Five of hydrogen's harmonic wavenumbers in crystalline ZnO and In₂O₃ were 5.3% from measured ones in r²SCAN (root mean square, with the stretches' anharmonicity taken out), which just misses our bar of 5%. This defect's two were 8% low and 5% high. HSE06's gap of amorphous InGaZnO₄ is 21% under measured ones, and DD-PBE0's and HISS's are 8 to 9% over."], "members": [{"member": "cell 2, site 110 (In2Si)", "r²SCAN": -1.08, "HSE06": -0.9, "DD-PBE0": -0.6, "HISS": -0.72, "HSE06, relaxed": -0.86}, {"member": "cell 3, site 77 (In3)", "r²SCAN": -0.82, "HSE06": -0.63, "DD-PBE0": -0.33, "HISS": -0.51, "HSE06, relaxed": -0.56}, {"member": "cell 3, site 81 (In4)", "r²SCAN": -0.97, "HSE06": -0.78, "DD-PBE0": -0.49, "HISS": -0.63, "HSE06, relaxed": -0.75}, {"member": "cell 5, site 80 (In4)", "note": "The bare vacancy is shallow in r²SCAN.", "r²SCAN": -0.72, "HSE06": -0.54, "DD-PBE0": -0.25, "HISS": -0.39, "HSE06, relaxed": -0.5}, {"member": "cell 5, site 89 (In3)", "r²SCAN": -0.53, "HSE06": -0.26, "DD-PBE0": 0.04, "HISS": 0.0, "HSE06, relaxed": -0.21}, {"member": "cell 6, site 94 (In4)", "note": "The bare vacancy is shallow in r²SCAN.", "r²SCAN": -0.47, "HSE06": -0.29, "DD-PBE0": -0.01, "HISS": -0.18, "HSE06, relaxed": -0.23}], "agreement": {"margin": 0.05, "all methods": {"on_each_member's_sign": {"agree": 4, "disagree": 0, "too_close_to_tell": 2}, "on_each_pair's_order": {"agree": 14, "disagree": 1}}, "HSE06 against r²SCAN": {"on_each_member's_sign": {"agree": 6, "disagree": 0}, "on_each_pair's_order": {"agree": 14, "disagree": 0, "too_close_to_tell": 1}, "mean_difference": 0.198, "mean_absolute_difference_as_percent_of_the_mean_size": 25.9, "mean_absolute_difference_in_changes_between_members_as_percent_of_their_mean_size": 11.0}, "DD-PBE0 against r²SCAN": {"on_each_member's_sign": {"agree": 4, "disagree": 0, "too_close_to_tell": 2}, "on_each_pair's_order": {"agree": 14, "disagree": 0, "too_close_to_tell": 1}, "mean_difference": 0.492, "mean_absolute_difference_as_percent_of_the_mean_size": 64.3, "mean_absolute_difference_in_changes_between_members_as_percent_of_their_mean_size": 13.6}, "HISS against r²SCAN": {"on_each_member's_sign": {"agree": 5, "disagree": 0, "too_close_to_tell": 1}, "on_each_pair's_order": {"agree": 14, "disagree": 1}, "mean_difference": 0.36, "mean_absolute_difference_as_percent_of_the_mean_size": 47.1, "mean_absolute_difference_in_changes_between_members_as_percent_of_their_mean_size": 30.4}, "HSE06, relaxed against r²SCAN": {"on_each_member's_sign": {"agree": 6, "disagree": 0}, "on_each_pair's_order": {"agree": 14, "disagree": 0, "too_close_to_tell": 1}, "mean_difference": 0.247, "mean_absolute_difference_as_percent_of_the_mean_size": 32.2, "mean_absolute_difference_in_changes_between_members_as_percent_of_their_mean_size": 14.3}}}, {"quantity": "the energy of filling the same site's vacancy from H₂, from charge +2 to +1, for each H and with electrons at the conduction edge, in eV", "methods_and_checks": ["Plane-wave PAW DFT, in periodic amorphous cells of 52 to 72 metal atoms that a learned potential quenched and r²SCAN relaxed. r²SCAN found the structures, and the hybrids are single points there. DD-PBE0 has 1/ε∞ of exact exchange, and HISS is a double range-separated hybrid. \"HSE06, relaxed\" is no single point, but has each structure converged again in HSE06. At each charge DFT relaxed starting structures about the site, and for a full shell that stayed there a learned potential proposed more. The lowest form at the site was taken, which needn't be the lowest in the cell. Where hops were searched, it then settled, step by step, into any lower minimum that it reaches with its electrons kept, either over less than 0.2 eV or, if that minimum is no hop away, by a way no higher than its lowest hop. Values are for the settled form unless they say otherwise. Only forms with the H on metal were searched, and a hydroxyl beside trapped electrons may lie lower, as one did by 1.1 eV in r²SCAN in a cell of amorphous SnO₂. Further electrons count as the defect's if a metal within 4.2 Å of the H has a good share of them, so their trap may be a new bond beside it. Some starts at −1 moved metals, an O or the H by 1 to 3 Å to make room for one, and how fast such a form arises is unknown. The learned potential followed up only the first round of those starts, and only where that gave a new or lower form. A formation energy has the Fermi level at the conduction edge, counts O from ½O₂ and H from ½H₂ at rest, and has Kumagai and Oba's correction for a charge's images. A level (q/q′) is the Fermi level at which those charges tie. Levels are counted from the same method's conduction edge in the perfect cell, with its atoms at rest, so a negative one is in the gap and a positive one in the band. A site that has no such form, as one that traps nothing, has no value. A random sample of defects was repeated, across some tens of amorphous oxides of In or Sn with various other cations. From each method's conduction edge, 136 levels lay on average 0.53 eV higher in r²SCAN than in the RPA with G₀W₀'s edge, and 0.38 higher in HSE06 (20 and 14% of G₀W₀'s gap). DD-PBE0's and HISS's differed from the RPA's by 2 and 4% of it (root mean squares), though their gaps are 19 and 23% wider. None of those was a one-electron level, or that of a hydroxyl's own search. Shallow forms may ionise in a larger cell. Nothing that this method gives for defects in this film has been checked against measurements. Against six measured amorphous oxides with Sn or Mg, HSE06's gaps were on average 31% too narrow, and HISS's and DD-PBE0's 12 and 15% off (root mean squares). What follows is of the same method in oxides of In, Ga and Zn alone. We found no measured thermodynamic level or formation energy of this defect in an amorphous film, so those and their trends with composition are unchecked. In crystalline ZnO, r²SCAN makes H on an O site a shallow donor, as is observed. Five of hydrogen's harmonic wavenumbers in crystalline ZnO and In₂O₃ were 5.3% from measured ones in r²SCAN (root mean square, with the stretches' anharmonicity taken out), which just misses our bar of 5%. This defect's two were 8% low and 5% high. HSE06's gap of amorphous InGaZnO₄ is 21% under measured ones, and DD-PBE0's and HISS's are 8 to 9% over."], "members": [{"member": "cell 2, site 125 (In4)", "r²SCAN": 0.81, "HSE06": 0.63, "DD-PBE0": 0.31, "HISS": 0.11, "HSE06, relaxed": 0.6}, {"member": "cell 3, site 77 (In3)", "r²SCAN": 0.04, "HSE06": -0.13, "DD-PBE0": -0.47, "HISS": -0.78, "HSE06, relaxed": -0.13}, {"member": "cell 3, site 81 (In4)", "r²SCAN": 0.35, "HSE06": 0.21, "DD-PBE0": -0.11, "HISS": -0.32, "HSE06, relaxed": 0.18}, {"member": "cell 4, site 142 (In4)", "r²SCAN": 0.15, "HSE06": 0.06, "DD-PBE0": -0.26, "HISS": -0.36, "HSE06, relaxed": 0.05}, {"member": "cell 4, site 97 (In4)", "r²SCAN": 0.35, "HSE06": 0.23, "DD-PBE0": -0.09, "HISS": -0.23, "HSE06, relaxed": 0.21}, {"member": "cell 5, site 80 (In4)", "r²SCAN": 0.0, "HSE06": -0.11, "DD-PBE0": -0.44, "HISS": -0.56, "HSE06, relaxed": -0.15}, {"member": "cell 5, site 89 (In3)", "r²SCAN": 0.28, "HSE06": 0.06, "DD-PBE0": -0.26, "HISS": -0.51}, {"member": "cell 6, site 94 (In4)", "r²SCAN": 0.26, "HSE06": 0.18, "DD-PBE0": -0.14, "HISS": -0.21, "HSE06, relaxed": 0.16}], "agreement": {"margin": 0.05, "all methods": {"on_each_member's_sign": {"agree": 1, "disagree": 5, "too_close_to_tell": 2}, "on_each_pair's_order": {"agree": 20, "disagree": 2, "too_close_to_tell": 6}}, "HSE06 against r²SCAN": {"on_each_member's_sign": {"agree": 6, "disagree": 0, "too_close_to_tell": 2}, "on_each_pair's_order": {"agree": 22, "disagree": 0, "too_close_to_tell": 6}, "mean_difference": -0.139, "mean_absolute_difference_as_percent_of_the_mean_size": 49.6, "mean_absolute_difference_in_changes_between_members_as_percent_of_their_mean_size": 20.8}, "DD-PBE0 against r²SCAN": {"on_each_member's_sign": {"agree": 1, "disagree": 5, "too_close_to_tell": 2}, "on_each_pair's_order": {"agree": 22, "disagree": 0, "too_close_to_tell": 6}, "mean_difference": -0.463, "mean_absolute_difference_as_percent_of_the_mean_size": 165.2, "mean_absolute_difference_in_changes_between_members_as_percent_of_their_mean_size": 21.4}, "HISS against r²SCAN": {"on_each_member's_sign": {"agree": 1, "disagree": 5, "too_close_to_tell": 2}, "on_each_pair's_order": {"agree": 20, "disagree": 2, "too_close_to_tell": 6}, "mean_difference": -0.637, "mean_absolute_difference_as_percent_of_the_mean_size": 227.7, "mean_absolute_difference_in_changes_between_members_as_percent_of_their_mean_size": 55.6}, "HSE06, relaxed against r²SCAN": {"on_each_member's_sign": {"agree": 4, "disagree": 0, "too_close_to_tell": 3}, "on_each_pair's_order": {"agree": 17, "disagree": 0, "too_close_to_tell": 4}, "mean_difference": -0.149, "mean_absolute_difference_as_percent_of_the_mean_size": 53.1, "mean_absolute_difference_in_changes_between_members_as_percent_of_their_mean_size": 15.4}}}]}